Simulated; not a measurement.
{"formula": "Tl3Np2VSe6", "space_group": "C2/m", "property": "Mössbauer parameters", "of": {"nucleus": "237Np"}, "method": {"name": "r²SCAN+rVV10", "program": "dft", "known_error": "In our tests its isomer shifts missed 6 measured ones by 6 mm/s on average, of a range of 92."}, "notes": ["The parameters are for atoms at rest. They are calculated with harder PAW data than usual. Velocities are for the γ ray of 59.54 keV. The coupling is eQVzz, for the ground level's tabulated quadrupole moment Q of +3886 mb (Stone, IAEA, INDC(NDS)-0833, 2021).", "The isomer shift is against NpAl₂, from the density at the nucleus by a straight line that is fitted to the measured shifts of 6 sites. So few sites, of which only one is in a metal, make the known error itself unsure. The one of Np(VI) was missed by 16 mm/s when it was left out of the fit. We haven't compared this nucleus's calculated couplings with measured ones.", "Spin–orbit coupling is left out, which can move the gradients at and beside Tl and Np. In our tests it moved some heavy elements' by next to nothing, and Bi's in Bi₂Se₃ by over half.", "The gradients are those of the magnetic state, whose order, uneven filling of the orbitals or slight distortion can give a site a gradient or an asymmetry that the structure's symmetry forbids.", "The remaining notes are on the crystal's structure and ground state.", "A partly filled 5f shell has several states in r²SCAN, and a calculation can end in one that is up to 0.1 eV per atom above the lowest, with another gap and another ranking of the magnetic orders.", "The ground state's moments on neptunium are the spins alone, without the orbital moments that spin–orbit coupling brings. The real moments on neptunium, and their order, may be quite different, or they may vanish.", "r²SCAN puts the filled 5f levels of neptunium too high and the empty ones too low, which can close a gap, and then makes its magnetic order unreliable.", "The ground state's two gaps alone don't show whether spin–orbit coupling has inverted the bands.", "r²SCAN+rVV10 can give a metal moments that are too large, or that the real one lacks, and can choose the wrong order."], "caution": "The crystal's structure or ground state is in some doubt; see the notes after the results.", "values": {"sites": {"Np": {"isomer_shift_mm_per_s": 13, "quadrupole_coupling_mm_per_s": null}}}, "structure": {"cell": {"a": 7.093, "b": 12.165, "c": 8.039, "beta": 106.63}, "sites": [["Tl", "2a", 0, 0, 0], ["Tl", "4g", 0, 0.3282, 0], ["Np", "4h", 0, 0.1669, 0.5], ["V", "2d", 0, 0.5, 0.5], ["Se", "4i", 0.255, 0, 0.7065], ["Se", "8j", 0.2244, 0.343, 0.7005]], "relaxed_in": "r²SCAN+rVV10", "starting_structure": "a calculated one from the Alexandria database"}, "ground_state": {"method": "r²SCAN+rVV10", "program": "dft", "energy_above_hull_meV_per_atom": 33, "magnetic_order": "ferromagnetic", "kind_of_order_is_decided_in_this_method": false}, "notes_on_the_results": {"notes": ["At Np the calculation gives a quadrupole coupling eQVzz of +24.46 mm/s, from Vzz = +12.5 at 57° to its shortest bond (to Se) and η = 0.32, with Vzz in 10²¹ V/m².", "No quadrupole coupling is given as a value, since the f shell may be partly filled, and this calculation can't be relied on for which of its orbitals are filled.", "No hyperfine field is given, since at Np it usually comes mostly from the 5f electrons' orbital moment, which needs spin–orbit coupling.", "The remaining notes are on the crystal's structure and ground state.", "The magnetic order is undecided, since the lowest states are too close to rank with confidence.", "The ground state's bands, in r²SCAN+rVV10, touch or overlap only slightly, and that functional can close a real gap."]}, "run_times": {"this_property": ["r²SCAN+rVV10 single point with electric field gradients, 2 runs (12 atoms, spin-polarised, 800 eV cutoff): 1.7 min (294 k-points) and 19 min (648 k-points) on 16 vCPUs."]}}